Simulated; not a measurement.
{"formula": "In", "space_group": "I4/mmm", "property": "dilute substitutional solute", "of": {"solute": "Ni"}, "method": {"name": "r²SCAN supercell, relaxed in a fixed cell and corrected for its strain", "program": "dft", "known_error": "In pure non-magnetic metals, plain r²SCAN missed 22 measured heats of solution by 0.13 eV on average and up to 0.5, 32 changes of volume by 0.6 Å³ and up to 3.8, with transition metals' the worst, and 18 bindings with a vacancy by 0.07 eV and up to 0.2, and all three heats at saturation were 0.3 to 0.7 eV too high."}, "notes": ["One atom of Ni took the place of one of In in a supercell of 48 atoms that repeats every 9.3 Å, and the atoms were relaxed in the fixed cell.", "No site between the atoms was calculated. Each relaxation kept its starting symmetry, so a lower form with less would have been missed. Zero-point motion and the entropy of vibrations are left out."], "values": {"replaces": "In", "heat_of_solution_from_its_element_eV": 0.97, "heat_of_solution_at_saturation_eV": 1.58, "change_of_volume_Å3_per_solute_atom": -20.5}, "structure": {"cell": {"a": 3.286, "c": 4.872}, "sites": [["In", "2a", 0, 0, 0]], "relaxed_in": "r²SCAN", "starting_structure": "a measured one from the Crystallography Open Database"}, "ground_state": {"method": "r²SCAN", "program": "dft", "energy_above_hull_meV_per_atom": 0, "magnetic_order": "none"}, "notes_on_the_results": {"notes": ["Its heat of solution is 0.97 eV, counted from ferromagnetic fcc Ni (space group Fm-3m). At saturation the heat is 1.58 eV, with a chemical potential, counted from the element at 0 K, of −0.61 eV for Ni, in equilibrium with solid Ni₃In₇ from the Materials Project. The higher that is, the less dissolves.", "Relaxing moves the nearest atoms: 12 In by 0.04 to 0.50 Å inwards. By the cell's stress and the host's bulk modulus, each atom of Ni would shrink the crystal by 20.5 Å³, or 78% of a mean atom's volume. For the fixed cell's strain, 0.03 eV has been taken off its energy there. For so large a misfit, larger cells changed the heats by up to 0.2 eV in our tests. The Ni has next to no moment."]}, "run_times": {"this_property": ["Choice of a supercell: 3 s on 16 vCPUs (Intel Xeon).", "r²SCAN single point, 3 runs (1 atom, 6,144 k-points): 31 to 36 s each on 4 vCPUs (AMD EPYC), summing to 1.7 min.", "r²SCAN single point, 2 runs (48 atoms): 45 s (18 k-points, spin-polarised) and 60 s (128 k-points) on 16 vCPUs (AMD EPYC).", "r²SCAN relaxation in a fixed cell, 4 runs (48 atoms, 18 k-points): from 21 s (4 steps) to 1.7 min (spin-polarised, 8 steps) on 16 vCPUs (AMD EPYC), summing to 4.2 min.", "Together these used 1.7 vCPU-hours.", "Its runs, timed or not, include those on the perfect crystal, but not any shared ones behind its elements' energies and its competing phases."]}}